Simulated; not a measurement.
{"formula": "SrB4S7", "space_group": "Pmn2_1", "property": "spontaneous polarisation and its reversal", "method": {"name": "r²SCAN, by the Berry phase along a path from a relaxed non-polar structure, at 0 K", "program": "The DFT code, with our own scripts for that structure, the path, the branch and the barrier", "known_error": "No measurement tests this route's polarisation, but those of 22 ferroelectric phases were typically 28% from the measured ones in our tests."}, "notes": ["The polarisation by this route is the change from the reference, a non-polar structure halfway to the reversed crystal, on the one branch that the Berry phase follows over 11 points of a path from there to the crystal, which are interpolated and not relaxed. It is the charge that this route carries, and one that moves other atoms, or turns whole molecules, can give another size or the opposite sign.", "The reference was relaxed with its symmetry held, and is given with its own axes, origin and order of sites.", "The shifts of the crystal's sites run from the reference to the crystal, and are measured from the mean of the S atoms.", "The ideal field comes from the path's steepest slope of the energy against the polarisation, with the whole crystal turning over at once. Real crystals switch at far lower fields, by moving the walls between domains, if they don't break down first.", "Of six far references that were found, DFT was given only the two that a learned potential, PET-OMat, chose after relaxing each itself. No value here is the potential's.", "The remaining notes are on the crystal's structure and ground state.", "The gap in r²SCAN is typically 20 to 30% too narrow, by our tests."], "caution": "Some of these results are doubtful; see the notes after them.", "values": {"spontaneous_polarisation_μC_per_cm2": null, "switching_barrier_upper_bound_meV_per_atom": 156, "polar_well_depth_upper_bound_meV_per_atom": 96.9, "ideal_switching_field_upper_bound_MV_per_cm": 61.3, "polarisation_by_this_route_μC_per_cm2": 64.1, "its_components_along_the_axes_μC_per_cm2": {"c": -64.1}, "quanta_between_branches_μC_per_cm2": {"c": 22.0}, "shifts_along_the_polarisation_Å": {"Sr": 0.17, "B1": 0.66, "B2": 0.56, "S1": 0.03, "S2": 0.16, "S3": -0.09, "S4": -0.09}, "reference_band_gap_eV": 1.86, "reference_energy_above_the_crystal_meV_per_atom": 96.9, "reference_structure": {"space_group": "Pmmn", "origin_choice": 2, "cell": {"a": 6.917, "b": 12.814, "c": 5.419}, "sites": [["Sr", "2a", 0.25, 0.25, 0.1978], ["B", "4e", 0.25, 0.5011, 0.8046], ["B", "4e", 0.25, 0.6265, 0.3164], ["S", "2b", 0.25, 0.75, 0.1455], ["S", "4e", 0.25, 0.1289, 0.7047], ["S", "4e", 0.25, 0.5043, 0.1487], ["S", "4e", 0.25, 0.6283, 0.6506]]}}, "structure": {"cell": {"a": 13.227, "b": 5.511, "c": 5.321}, "sites": [["Sr", "2a", 0, 0.1918, 0], ["B", "4b", 0.1232, 0.6716, 0.4073], ["B", "4b", 0.248, 0.1755, 0.4263], ["S", "2a", 0, 0.8172, 0.5263], ["S", "4b", 0.1252, 0.337, 0.5013], ["S", "4b", 0.1259, 0.7137, 0.0487], ["S", "4b", 0.2392, 0.8418, 0.549]], "relaxed_in": "r²SCAN", "starting_structure": "a calculated one from the Alexandria database"}, "ground_state": {"method": "r²SCAN", "program": "dft", "energy_above_hull_meV_per_atom": 15, "magnetic_order": "none"}, "notes_on_the_results": {"notes": ["The polarisation is given as this route's and not as the crystal's, since the route breaks covalent bonds of B and S, and so doesn't show that a field could reverse the crystal.", "The path has a hump, 44% of the way from the crystal to the reference. It may be far smaller or absent on a better path, and another route could be easier. Without the hump, the barrier would be the reference's own height.", "The path has a gap at every point that was calculated.", "Another reference, in space group I4/mmm, lies 557 meV per atom above the crystal. Its unrelaxed path's barrier is 557 meV per atom. It gives the same polarisation.", "The search went on to far references, which take a large shear, or a shift of over 1.2 Å for some atom or 0.56 Å as a root mean square. Their paths' values are printed only for comparison, since a real crystal may well not switch by so long a route.", "A far one, in space group P2/c, lies 497 meV per atom above the crystal. Its unrelaxed path's barrier is 579 meV per atom, and it carries 31.2 μC/cm².", "A far one, in space group P-1, lies 279 meV per atom above the crystal. It gives no polarisation, since it has no gap, or one under 0.15 eV, in r²SCAN (whose gaps are usually too narrow)."]}, "run_times": {"this_property": ["r²SCAN relaxation, 12 runs (24 atoms): from 10 s (18 k-points, 5 steps) to 50 s (243 k-points, 6 steps) on 16 vCPUs, summing to 4.0 min.", "r²SCAN single point with band energies, 4 runs (24 atoms): from 8 s (24 k-points, bands at 20 k-points) to 24 s (48 k-points, bands at 113 k-points) on 16 vCPUs (AMD EPYC), summing to 56 s.", "r²SCAN single point with band energies, 2 runs (12 atoms, 32 k-points): 7 s (bands at 9 k-points) and 13 s (bands at 60 k-points) on 4 vCPUs (AMD EPYC).", "r²SCAN single point with Berry-phase polarisation, 24 runs (24 atoms): from 45 s to 2.0 min (both of those: 126 k-points) on 16 vCPUs, summing to 29 min.", "r²SCAN single point with Berry-phase polarisation, 14 runs (24 atoms, 50 k-points): 82 s to 3.0 min each on 4 vCPUs (AMD EPYC), summing to 26 min.", "r²SCAN single point (12 atoms, 128 k-points): 8 s on 4 vCPUs (AMD EPYC).", "r²SCAN single point (24 atoms, 243 k-points): 25 s on 16 vCPUs (AMD EPYC).", "The learned potential PET-OMat, screening of polarisation-switching paths (24 atoms, 6 paths): 72 s on 4 vCPUs (Intel Xeon).", "Together these used 11 vCPU-hours."]}}